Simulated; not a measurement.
{"formula": "BaIrGa3", "space_group": "Pm-3m", "property": "Bader charges", "method": {"name": "r²SCAN, with Bader's analysis of the density", "program": "our DFT code", "known_error": "In our tests on over 100 crystals, our DFT code's and VASP's mean charges of an element differed by 0.01 e in the median, and by about 0.3 e at most, in perchlorates, where our DFT code's match a calculation with all the electrons."}, "notes": ["A Bader charge is not an oxidation state: in a salt it's usually smaller, and in an alloy it also counts how the atoms share the space.", "Our own script averages the atoms' charges, and gives any maximum of the density on a bond between two like atoms of a non-metal or metalloid to those atoms.", "Electrons between the atoms, as in an electride, count as an atom's unless the density has a maximum there.", "The values leave out spin–orbit coupling."], "caution": "The crystal's structure or ground state is in some doubt; see the notes after the results.", "structure": {"cell": {"a": 4.848}, "sites": [["Ba", "1a", 0, 0, 0], ["Ir", "1b", 0.5, 0.5, 0.5], ["Ga", "3c", 0, 0.5, 0.5]], "relaxed_in": "r²SCAN", "starting_structure": "a calculated one from the Alexandria database"}, "values": {"mean_charges_e": {"Ba": 0.99, "Ir": -1.41, "Ga": 0.14}, "mean_basin_volumes_Å3": {"Ba": 28.1, "Ir": 24.6, "Ga": 20.4}}, "ground_state": {"method": "r²SCAN", "program": "our DFT code", "energy_above_hull_meV_per_atom": 60, "magnetic_order": "none"}, "notes_on_the_results": {"notes": ["The remaining notes are on the crystal's structure and ground state.", "Another structure of this formula, one from OQMD in space group Imma, lies 60 meV per atom below the crystal."]}, "run_times": {"this_property": ["Our DFT code, r²SCAN single point with Bader charges (5 atoms, 864 k-points): 19 s on 4 vCPUs (Intel Xeon)."]}}